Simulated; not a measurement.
{"formula": "SnGeTe2", "space_group": "Pnma", "property": "lattice thermal conductivity", "of": {"temperature_K": 300}, "method": {"name": "harmonic phonons by finite displacements in r²SCAN+rVV10", "program": "Our DFT code for the forces and phonopy 4.13 for the interpolation, with our own scripts for the force constants and sums", "known_error": "In our tests of r²SCAN, 11 of 136 crystals with a measured structure had an imaginary mode, and in 7 crystals whose lowest mode was at 20i to 73i cm⁻¹, VASP's lay within 9 cm⁻¹ of it."}, "notes": ["The values leave out spin–orbit coupling."], "caution": "The crystal's structure or ground state is in some doubt; see the notes after the results.", "values": {"conductivity_W_per_m_K": null}, "structure": {"cell": {"a": 6.444, "b": 4.175, "c": 19.996}, "sites": [["Sn", "4c", 0.156, 0.25, 0.057], ["Ge", "4c", 0.3279, 0.25, 0.8365], ["Te", "4c", 0.1172, 0.25, 0.4266], ["Te", "4c", 0.3943, 0.25, 0.6592]], "relaxed_in": "r²SCAN+rVV10", "starting_structure": "a calculated one from the Alexandria database"}, "ground_state": {"method": "r²SCAN+rVV10", "program": "our DFT code", "energy_above_hull_meV_per_atom": 109, "magnetic_order": "none"}, "notes_on_the_results": {"notes": ["No conductivity was calculated, since the Boltzmann equation needs every phonon to be real.", "There are imaginary modes at 2 of the 8 wavevectors that were calculated. The lowest calculated mode is 15i cm⁻¹ at Γ. It has 59% of its kinetic energy on Te, 23% on Sn and 17% on Ge, and moves the atoms mostly along b. So the crystal would probably distort at 0 K, unless zero-point motion prevents it. Heat can make such a structure stable, which harmonic phonons can't show.", "The remaining notes are on the crystal's structure and ground state.", "Another structure of this formula, one from Alexandria in space group R-3m, lies 73 meV per atom below the crystal.", "In r²SCAN+rVV10, a gap as narrow as this crystal's is often half the real one, or less."]}, "run_times": {"this_property": ["Our DFT code, r²SCAN+rVV10 single point, 66 runs: from 16 s (16 atoms, 128 k-points) to 4.0 min (32 atoms, 64 k-points) on 16 vCPUs, summing to 80 min.", "Our DFT code, r²SCAN DFPT permittivity and Born charges with their ground state (16 atoms, 80 k-points, 198-point k-mesh for the density and further k-points of its own for the field's response): 3.0 min on 16 vCPUs (AMD EPYC).", "phonopy, phonon spectrum and thermal properties from given force constants (16 atoms): 5 s on 4 vCPUs (Intel Xeon).", "phonopy, phonon density of states from given force constants (16 atoms): 1 s on 4 vCPUs (Intel Xeon).", "Together these used 22 vCPU-hours."]}}